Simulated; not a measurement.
{"formula": "FeCrIrO6", "space_group": "P-31c", "property": "plasma frequency and Fermi velocity", "method": {"name": "r²SCAN+U (U = 2.5 eV on Fe and 1 eV on Cr)", "program": "The DFT code and BoltzTraP2 26.3.1", "known_error": "In our tests on 28 metals, its plasma frequencies missed the measured ones by 13% in the median and were mostly too high, most of all in the magnets Fe and FeSn, at 1.7 and 2.6 times the measured."}, "notes": ["BoltzTraP2 interpolated the bands from 390 irreducible k-points. The sums over the Fermi surface are at 300 K, without spin–orbit coupling. The plasma frequency is Drude's, unscreened. All electrons are taken to have one mean free path λ, which isn't calculated. Correlations that make electrons heavier are left out.", "These figures depend on the U, and this method can leave a real Mott insulator metallic.", "These are the figures of the magnetic order that is given, and can change much with that order.", "The remaining notes are on the crystal's structure and ground state.", "The magnetic orders were compared without spin–orbit coupling, which is strong on Ir, and can change which is lowest.", "r²SCAN+U can choose the wrong magnetic order, or give one to a crystal that really has none."], "caution": "Some of these results are doubtful; see the notes after them.", "structure": {"cell": {"a": 4.92, "c": 8.798}, "sites": [["Fe", "2b", 0, 0, 0], ["Cr", "2c", "1/3", "2/3", 0.25], ["Ir", "2d", "2/3", "1/3", 0.25], ["O", "12i", 0.0012, 0.3429, 0.6285]], "relaxed_in": "r²SCAN+U (U = 2.5 eV on Fe and 1 eV on Cr)", "starting_structure": "a calculated one from the Alexandria database"}, "values": {"plasma_frequency_eV": 0.67, "rms_fermi_velocity_1e5_m_per_s": 1.39, "resistivity_times_mean_free_path_1e-16_ohm_m2": 163, "lowest_plasma_frequency_eV": 0.52, "highest_plasma_frequency_eV": 0.73, "resistivity_times_mean_free_path_along_best_axis_1e-16_ohm_m2": 141, "resistivity_times_mean_free_path_along_worst_axis_1e-16_ohm_m2": 235, "spin_polarisation_of_current_percent": 100}, "ground_state": {"method": "r²SCAN+U", "program": "dft", "energy_above_hull_meV_per_atom": 90, "magnetic_order": "ferrimagnetic"}, "notes_on_the_results": {"notes": ["The plasma frequency is 0.73 eV in the ab plane and 0.52 along c, with a root mean square of 0.67.", "The resistivity times λ is 141 × 10⁻¹⁶ Ω m² in the ab plane and 235 along c, with a harmonic mean of 163.", "The mean plasma frequency is 0.67 eV for the majority spin and 0.00 eV for the minority spin, which add in squares. In these sums the two spins have 0.09 and 0.00 states per eV and atom. With one relaxation time, the current's spin polarisation is 100%, in favour of the majority spin.", "In this method it has few carriers, whose number rests on a slight overlap of the bands, so these figures are only rough.", "The remaining notes are on the crystal's structure and ground state.", "The Cr ions lie on a symmetry axis and, by a rough count from the net moment, may have their d level partly filled, and no run started from a Jahn–Teller distortion that alternates from ion to ion. So r²SCAN+U could have missed a gap that needs such a distortion, or an order of the orbitals or charges.", "The crystal comes out as a metal with its U, which suits insulators: a U favours moments, and an order of charges or orbitals that would open a gap can be missed.", "Spin–orbit coupling takes the ground state's density of states at the Fermi level from 0.11 to 0.16 per eV per atom."]}, "run_times": {"this_property": ["r²SCAN+U single point with band energies, 5 runs (18 atoms, 768 k-points, spin-polarised): from 26 s (bands at 72 k-points) to 54 s (bands at 390 k-points) on 16 vCPUs (AMD EPYC), summing to 3.4 min.", "BoltzTraP2, band interpolation and Boltzmann transport, 3 runs (18 atoms, 8 bands): from 4 s (72 irreducible k-points) to 5 s (390 irreducible k-points) on 4 vCPUs (AMD EPYC), summing to 13 s.", "Together these used 56 vCPU-minutes."]}}